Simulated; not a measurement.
{"formula": "K3Zn(NO3)Cl4", "space_group": "Pnma", "property": "orbital make-up of the electronic states", "method": {"name": "r²SCAN, with Löwdin's projections of the states", "program": "our DFT code", "known_error": "In our tests on 61 crystals, our DFT code and VASP agreed within 0.05 eV on a centre and 1 point on a share nine times in ten, but another choice of orbitals often changes a share by 10 to 60% of itself, and typically moves a centre by 0.1 eV, or by 0.3 for an early metal's d and 0.7 for a metal's p."}, "notes": ["Our DFT code projects the states on free atoms' orbitals, made orthogonal by Löwdin's method, and our own script averages over energy, so counts and shares are approximate.", "A shell's centre is the mean energy of the middle 80% of its filled states, over all its element's atoms, and its marks are the means around their 10% and 90% points. Its count includes its share of the bonds, so a formally empty shell has one too.", "What a shell has below the lowest energy that is counted, as in the 2s bands of N, O and F, is left out, so its count can be short.", "In our tests against measurement (in arXiv:1505.05245 and arXiv:2007.11150), r²SCAN put the d states of Zn and Cd 1.6 to 3.2 eV too high.", "Energies are from the valence-band top, and states are counted down to −12 eV, or −17 for K 3p and Zn 3d. A shell may have gaps between its marks, so its centre is a mean and needn't be a level. Weight in a distant band can pull a mark far out, and the centre too.", "The shares of the highest filled and the lowest empty state are means over any states that are degenerate with them. Those within 0.3 eV can differ, since a flatter band nearby can outweigh that state.", "The rest of the states lies in shells that aren't named, such as most elements' outer s, or in no orbital, as between the atoms. Most metals' empty p shells aren't projected on, so their neighbours' counts and shares take in part of that weight.", "The remaining notes are on the crystal's structure and ground state.", "The gap in r²SCAN is typically 20 to 30% too narrow, by our tests."], "values": {"filled_shells": {"K 3p": {"electrons_per_atom": 6.0, "centre_eV": -11.68, "lower_mark_eV": -11.8, "upper_mark_eV": -11.6}, "Zn 3d": {"electrons_per_atom": 10.0, "centre_eV": -5.29, "lower_mark_eV": -5.4, "upper_mark_eV": -4.0}, "N 2p": {"electrons_per_atom": 1.8, "centre_eV": -7.69, "lower_mark_eV": -7.9, "upper_mark_eV": -7.3}, "Cl 3p": {"electrons_per_atom": 5.7, "centre_eV": -1.6, "lower_mark_eV": -3.3, "upper_mark_eV": -0.9}, "O 2p": {"electrons_per_atom": 4.5, "centre_eV": -3.02, "lower_mark_eV": -8.1, "upper_mark_eV": -0.4}}, "shares_within_0.3_eV_of_the_valence_band_top_percent": {"O 2p": 98, "Cl 3p": 1, "the rest": 1}, "shares_within_0.3_eV_of_the_conduction_band_bottom_percent": {"O 2p": 55, "N 2p": 38, "the rest": 6}, "shares_of_the_highest_filled_state_percent": {"O 2p": 99, "Cl 3p": 1}, "shares_of_the_lowest_empty_state_percent": {"O 2p": 53, "N 2p": 37, "Cl 3p": 1, "the rest": 10}}, "structure": {"cell": {"a": 9.248, "b": 9.672, "c": 12.004}, "sites": [["K", "4c", 0.0768, 0.25, 0.0393], ["K", "8d", 0.1252, 0.5057, 0.317], ["Zn", "4c", 0.178, 0.25, 0.5913], ["N", "4c", 0.342, 0.25, 0.2696], ["Cl", "4c", 0.124, 0.25, 0.7767], ["Cl", "4c", 0.4652, 0.25, 0.0022], ["Cl", "8d", 0.193, 0.5588, 0.0501], ["O", "4c", 0.2117, 0.25, 0.2401], ["O", "8d", 0.0947, 0.6376, 0.786]], "relaxed_in": "r²SCAN", "starting_structure": "a measured one from the Crystallography Open Database"}, "ground_state": {"method": "r²SCAN", "program": "our DFT code", "energy_above_hull_meV_per_atom": 0, "magnetic_order": "none"}, "notes_on_the_results": {"notes": ["The highest energy at which K 3p holds most of the states is −11.53 eV, and the next band begins 1.75 eV above that."]}, "run_times": {"this_property": ["Our DFT code, r²SCAN single point with density of states (48 atoms, 3×3×3 k-mesh, 180-point k-mesh for the density of states): 2.0 min on 16 vCPUs (AMD EPYC)."]}}